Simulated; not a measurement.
{"formula": "Zr3RuO", "space_group": "Cmcm", "property": "surface energy and work function", "of": {"face": "(0 1 0)", "terminations": ["2 O, with Zr at 0.65 Å beneath it as cut", "Zr, with 2 Zr at 0.89 Å beneath it as cut"]}, "method": {"name": "r²SCAN on a slab", "program": "dft", "known_error": "In our r²SCAN tests, work functions were 0.2 eV too low on average and up to 0.7 (37 faces of 16 crystals), and five elements' mean surface energies within 21% of measurement; compounds' are untested."}, "notes": ["The surface stress is rough: in our test on one face of a metal, it went from 0.8 to 1.9 N/m with the mesh and the thickness.", "The cut breaks 34.0 Zr–Zr (3.23 to 3.28 Å) and 20.4 Zr–O (2.32 Å) bonds per nm², for the two new faces together.", "The slab's two sides differ, so its energy and stress are their means, and any pair of numbers is in the order of the terminations.", "The slab is bare and stoichiometric. A learned potential (PET-OMat) chose its cut and starting positions, from which r²SCAN relaxed it, with its middle held. A reconstruction may have been missed, and no other thickness was tried."], "structure": {"cell": {"a": 3.296, "b": 11.431, "c": 8.915}, "sites": [["Zr", "4c", 0, 0.0573, 0.25], ["Zr", "8f", 0, 0.3645, 0.0596], ["Ru", "4c", 0, 0.7464, 0.25], ["O", "4a", 0, 0, 0]], "relaxed_in": "r²SCAN", "starting_structure": "a calculated one from the Open Quantum Materials Database", "slab": {"atoms": 30, "thickness_A": 17.1, "surface_cell": {"a": 3.3, "b": 8.91, "gamma": 90.0}}}, "values": {"mean_surface_energy_J_per_m2": 1.51, "work_function_eV": [3.19, 3.84], "mean_tensile_surface_stress_averaged_over_directions_N_per_m": -0.3, "outer_atoms_move_out_from_slab_middle_A": [{"O": -0.34}, {"Zr": -0.29}]}, "ground_state": {"method": "r²SCAN", "program": "dft", "energy_above_hull_meV_per_atom": 50, "magnetic_order": "none"}, "notes_on_the_results": {"notes": ["Another cut of this face gives 1.43 J/m²."]}, "run_times": {"this_property": ["The learned potential PET-OMat, first guess at the structure, which DFT may not use (10 atoms): 12 s on 4 vCPUs (AMD EPYC).", "The learned potential PET-OMat, screening and relaxations of candidate slabs, 3 runs (at most 112 atoms): from 48 s (1 face) to 3.2 min (13 faces) on 16 vCPUs, summing to 5.1 min.", "r²SCAN relaxation in a fixed cell, 2 runs (30 atoms, 55 k-points, cell with vacuum, 7 steps): 5.2 to 7.4 min each on 4 vCPUs (Intel Xeon).", "r²SCAN single point, 4 runs: from 91 s (10 atoms, 1,428 k-points) to 7.2 min (30 atoms, 119 k-points, cell with vacuum) on 4 vCPUs (Intel Xeon), summing to 16 min.", "r²SCAN relaxation in a fixed cell, 4 runs (cell with vacuum): from 60 s (40 atoms, 42 k-points, 7 steps) to 3.6 min (60 atoms, 24 k-points, 7 steps) on 16 vCPUs, summing to 10 min.", "r²SCAN single point, 7 runs: from 60 s (40 atoms, 90 k-points, cell with vacuum) to 3.4 min (60 atoms, 51 k-points, cell with vacuum) on 16 vCPUs, summing to 11 min.", "Together these used 9.0 vCPU-hours.", "These runs were for 6 cuts of its faces together."]}}